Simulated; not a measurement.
{"formula": "NbVO4", "space_group": "I4_1md", "property": "effective masses", "method": {"name": "r²SCAN+U without spin–orbit coupling or phonons, as the bare bands' conductivity masses, averaged over each edge's carriers at 300 K", "program": "The DFT code and BoltzTraP2 26.3.1"}, "notes": ["A carrier's mass is the harmonic mean over directions.", "The distance to the next band is the least at one k-point, among the states within 0.1 eV of the edge.", "A density-of-states mass is that of one band with both spins which would hold as many carriers.", "The moments are held in their order, which a real crystal may have lost at 300 K. Another order, even of nearly the same energy, can halve or double a heavy mass.", "These masses can depend strongly on the U, and with the same U two codes differed by a quarter in one of our tests. Real carriers in such a crystal may hop as small polarons, which are left out.", "Coordinates of k are in the reciprocal axes of the conventional cell.", "The remaining notes are on the crystal's structure and ground state.", "In our tests on oxides, the gap in r²SCAN with a U missed measured ones by 0.5 eV on average, and was about as often too wide as too narrow.", "r²SCAN+U can choose the wrong magnetic order, or give one to a crystal that really has none."], "caution": "Some of these results are doubtful; see the notes after them.", "structure": {"cell": {"a": 6.623, "c": 6.069}, "sites": [["Nb", "4a", 0, 0, 0], ["V", "4a", 0, 0, 0.4876], ["O", "8b", 0, 0.2984, 0.4789], ["O", "8b", 0, 0.3019, 0.99]], "relaxed_in": "r²SCAN+U (U = 1 eV on V)", "starting_structure": "a guess, made by putting other elements into another crystal's structure, and relaxing or resizing it with learned potentials"}, "values": {"electron_mass_mₑ": 2.7, "electron_masses_by_direction_mₑ": {"in the ab plane": 2.1, "along c": 5.1}, "electron_density_of_states_mass_mₑ": 6.2, "effective_density_of_conduction_states_at_300_K_per_cm3": 3.9e+20, "conduction_bottom_at": "near k = (0.39, 0.01, 0)", "distance_to_the_next_conduction_band_of_its_spin_eV": 0.06, "distance_to_the_conduction_bottom_of_the_other_spin_eV": 0.45, "hole_mass_mₑ": 5.3, "hole_masses_by_direction_mₑ": {"in the ab plane": 4.2, "along c": 11}, "hole_density_of_states_mass_mₑ": 9.1, "effective_density_of_valence_states_at_300_K_per_cm3": 6.9e+20, "valence_top_at": "near k = (0.58, 0, 0)", "distance_to_the_next_valence_band_of_its_spin_eV": 0.0, "distance_to_the_valence_top_of_the_other_spin_eV": 1.47}, "ground_state": {"method": "r²SCAN+U", "program": "dft", "energy_above_hull_meV_per_atom": 5, "magnetic_order": "ferromagnetic"}, "notes_on_the_results": {"notes": ["The gap of these bands, 1.11 eV, is well under HSE06's, 2.39, but HSE06 can overstate the gaps of such compounds, so either may be the nearer.", "The remaining notes are on the crystal's structure and ground state.", "The crystal lies 5 meV per atom above another structure of this formula, one from OQMD in space group C2/m."], "on_the_method": {"known_error": "We have no test on magnets or on bands as narrow as its holes', whose masses depend strongly on the functional and the U, and whose real carriers often hop as small polarons."}}, "run_times": {"this_property": ["r²SCAN+U single point with band energies, 5 runs (12 atoms, 360 k-points, spin-polarised): from 27 s (bands at 59 k-points) to 70 s (bands at 320 k-points) on 16 vCPUs, summing to 4.0 min.", "r²SCAN+U single point with band energies, 2 runs (12 atoms, 360 k-points, spin-polarised): 57 s (bands at 2 k-points) and 64 s (bands at 17 k-points) on 4 vCPUs.", "BoltzTraP2, band interpolation and Boltzmann transport (12 atoms, 8 bands, 556 irreducible k-points): 36 s on 4 vCPUs (AMD EPYC).", "Together these used 74 vCPU-minutes."]}}